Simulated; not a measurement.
{"formula": "LaCoZn", "space_group": "C2/m", "property": "magnetic ground state among collinear orders", "method": {"name": "r²SCAN", "program": "dft", "known_error": "On metals of V to Ni other than oxides and halides in our tests, it told rightly whether a magnet has a net moment or is an antiferromagnet in 82 of 96, made strong magnets' net moments 14% too large on average, and gave moments to 13 of 22 that have no magnetic order. Its competing phases and elements may have used any of our builds. Put on one zero, their energies agreed within 0.13 meV per atom in nine of ten, but about one magnetic run in fifty ended in another state."}, "notes": ["The moments are spins alone, and a site's is that within a sphere whose radius is about 0.4 of its atom's shortest bond.", "r²SCAN puts the magnetic metals Cr, Fe and Co too low in energy beside many of their compounds, so one that has been made can seem unstable, most of all where that element is among its competing phases.", "Plain r²SCAN's moments in the antiferromagnetic metals that we tested were about right where the measured ones are large, but 1 to 2 μB too high where those are about 2 μB or less. Plain r²SCAN also gives moments, small or large, to many metals that have no magnetic order."], "caution": "Some of these results are doubtful; see the notes after them.", "structure": {"cell": {"a": 12.067, "b": 4.14, "c": 5.135, "beta": 104.19}, "sites": [["La", "4i", 0.115, 0, 0.314], ["Co", "4i", 0.2154, 0, 0.9116], ["Zn", "4i", 0.4066, 0, 0.2197]], "relaxed_in": "r²SCAN", "starting_structure": "a calculated one from the Open Quantum Materials Database"}, "values": {"magnetic_order": "antiferromagnetic", "kind_of_order_is_decided_in_this_method": true, "net_moment_μB_per_formula_unit": 0.0, "site_moments_μB": {"La": [0.04, -0.04], "Co": [1.33, -1.33]}, "list_of_orders": [{"order": "the ground state's order (spins opposed in none of the Co–Co pairs at 2.30 Å, all at 4.91 Å and none at 5.72 Å)", "energy_meV_per_magnetic_atom": -4.9}, {"order": "spins opposed in none of the Co–Co pairs at 2.30 Å, all at 4.91 Å and all at 5.72 Å", "energy_meV_per_magnetic_atom": 0.0}, {"order": "parallel spins", "energy_meV_per_magnetic_atom": 0}, {"order": "spins opposed in none of the Co–Co pairs at 2.30 Å, none at 4.91 Å and all at 5.72 Å", "energy_meV_per_magnetic_atom": 10.2}, {"order": "spins opposed in all of the Co–Co pairs at 2.30 Å, all at 4.91 Å and none at 5.72 Å (0.7 μB on Co)", "energy_meV_per_magnetic_atom": 144}]}, "ground_state": {"method": "r²SCAN", "program": "dft", "energy_above_hull_meV_per_atom": 61}, "notes_on_the_results": {"notes": ["By their coarse meshes of k-points, the list's energies can be several meV off.", "Spins are parallel out to 4.14 Å, and opposed in all of the Co–Co pairs at 4.96 Å and in all at 5.13 Å.", "This is the lowest state found from 14 collinear starts. The list's distances and energies, per Co, are from rougher runs with fewer k-points, on the structure relaxed from parallel spins. With the two compared states relaxed and with the full k-points, this state lies 9.5 meV per Co below parallel spins. The list leaves out further states, from +61 up."]}}